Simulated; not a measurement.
{"formula": "Li2ZnS2", "space_group": "P3m1", "property": "electric field gradients and quadrupole couplings", "method": {"name": "r²SCAN", "program": "dft", "known_error": "In our tests on 74 crystals, 83 quadrupole couplings of various elements lay typically 10% from the measured ones, and within 25% four times in five, though small ones can be far off."}, "notes": ["The gradients are for atoms at rest. Vzz is the tensor's principal value of largest size. A coupling is the size of eQVzz/h, for the isotope's tabulated quadrupole moment Q (Stone, IAEA, INDC(NDS)-0833, 2021). A site's number counts its element's sites in the structure's order.", "The remaining notes are on the crystal's structure and ground state.", "The gap in r²SCAN is typically 20 to 30% too narrow, by our tests."], "values": {"sites": {"Li1": {"Vzz_1e21_V_per_m2": 0.085, "asymmetry": 0.0, "isotope": "7Li", "quadrupole_coupling_size_MHz": 0.082, "highest_NQR_line_MHz": 0.041}, "Li2": {"Vzz_1e21_V_per_m2": 0.059, "asymmetry": 0.0, "isotope": "7Li", "quadrupole_coupling_size_MHz": 0.057, "highest_NQR_line_MHz": 0.029}, "Zn": {"Vzz_1e21_V_per_m2": -1.24, "asymmetry": 0.0, "Vzz_axis": "along c (towards a neighbouring S)", "isotope": "67Zn", "quadrupole_coupling_size_MHz": 3.66, "highest_NQR_line_MHz": 1.1}, "S1": {"Vzz_1e21_V_per_m2": -5.71, "asymmetry": 0.0, "isotope": "33S", "quadrupole_coupling_size_MHz": 9.58, "highest_NQR_line_MHz": 4.79}, "S2": {"Vzz_1e21_V_per_m2": 6.74, "asymmetry": 0.0, "isotope": "33S", "quadrupole_coupling_size_MHz": 11.3, "highest_NQR_line_MHz": 5.66}}}, "structure": {"cell": {"a": 3.881, "c": 6.333}, "sites": [["Li", "1a", 0, 0, 0], ["Li", "1b", "1/3", "2/3", 0.2938], ["Zn", "1c", "2/3", "1/3", 0.7289], ["S", "1a", 0, 0, 0.6033], ["S", "1c", "2/3", "1/3", 0.1011]], "relaxed_in": "r²SCAN", "starting_structure": "a calculated one, made by putting other elements into a structure from the Materials Project or the Crystallography Open Database and relaxing it with the learned potential PET-OMat"}, "ground_state": {"method": "r²SCAN", "program": "dft", "energy_above_hull_meV_per_atom": 42, "magnetic_order": "none"}, "run_times": {"this_property": ["r²SCAN single point with electric field gradients (5 atoms, 576 k-points): 10 s on 4 vCPUs (Intel Xeon)."]}}